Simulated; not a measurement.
{"formula": "LaY5In3", "space_group": "P6_3/mcm", "property": "a calculation that gave no result", "of": {"calculation": "magnetocrystalline anisotropy", "settings": {"functional": "r2SCAN", "self-consistent": false}}, "method": {"name": "magnetocrystalline anisotropy, for the crystal as relaxed in r²SCAN", "program": "dft"}, "notes": ["The remaining notes are on the crystal's structure and ground state.", "r²SCAN can give a metal moments that are too large, or that the real one lacks, and can choose the wrong order."], "structure": {"cell": {"a": 9.406, "c": 6.822}, "sites": [["La", "2b", 0, 0, 0], ["Y", "4d", "1/3", "2/3", 0], ["Y", "6g", 0.3278, 0, 0.25], ["In", "6g", 0.6564, 0, 0.25]], "relaxed_in": "r²SCAN", "starting_structure": "a calculated one from the Alexandria database"}, "ground_state": {"method": "r²SCAN", "program": "dft", "energy_above_hull_meV_per_atom": 10, "magnetic_order": "ferromagnetic"}, "notes_on_the_results": {"notes": ["The anisotropy is not settled, since the spins' response to spin–orbit coupling could not be solved."]}, "run_times": {"this_calculation": ["r²SCAN single point with force-theorem magnetic anisotropy, stopped by an error (18 atoms, 96 k-points, spin-polarised): 84 s on 16 vCPUs (AMD EPYC)."]}}